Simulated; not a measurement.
{"formula": "Bi2WO6", "space_group": "C2/m", "property": "elastic stiffness", "method": {"name": "r²SCAN, from the stresses under small strains with the atoms relaxed, at 0 K", "program": "dft", "known_error": "In our tests of r²SCAN on semiconductors and insulators without moments, the bulk modulus was typically 6% from the measured one (167 crystals), and the shear modulus 4%, mostly too high (57)."}, "notes": ["The values leave out spin–orbit coupling.", "The remaining notes are on the crystal's structure and ground state.", "A real form can lie above another if it is made at high pressure or temperature. DFT can also misrank two forms, as r²SCAN puts rutile above anatase, and hcp Co above bcc.", "With spin–orbit coupling a gap in r²SCAN is usually too narrow, so it needn't be nearer the real one than the gap without."], "caution": "Some of these results are doubtful; see the notes after them.", "values": {"bulk_modulus_GPa": null, "shear_modulus_GPa": null, "young_modulus_GPa": null, "poisson_ratio": null, "elastically_stable": null, "elastic_constants_GPa": null, "density_g_per_cm3": 9.31}, "measured": ["Measured on Bi2WO6 (Pca21): density 9.5 g/cm³."], "structure": {"cell": {"a": 16.207, "b": 3.809, "c": 8.246, "beta": 102.11}, "sites": [["Bi", "4i", 0.167, 0, 0.0697], ["Bi", "4i", 0.1799, 0, 0.6035], ["W", "4i", 0.4967, 0, 0.2961], ["O", "4i", 0.0062, 0, 0.6852], ["O", "4i", 0.2318, 0, 0.3647], ["O", "4i", 0.2526, 0, 0.8819], ["O", "4i", 0.3917, 0, 0.1614], ["O", "4i", 0.422, 0, 0.4898], ["O", "4i", 0.4288, 0, 0.8328]], "relaxed_in": "r²SCAN", "starting_structure": "a calculated one from the Materials Project"}, "ground_state": {"method": "r²SCAN", "program": "dft", "energy_above_hull_meV_per_atom": 22, "magnetic_order": "none"}, "notes_on_the_results": {"notes": ["A strain of about 1% moves atoms by up to 0.12 Å, which gains up to 2 meV per atom, so the crystal is unstable or nearly so, and there are no reliable elastic constants.", "A linear fit to the stresses all the same gives, in GPa, C₁₁ = 139, C₁₂ = 79.8, C₁₃ = 71.6, C₂₂ = 264, C₂₃ = 91.1, C₃₃ = 168, C₄₄ = 26.1, C₅₅ = 32.7, C₆₆ = −17.5, C₁₅ = 7.6, C₂₅ = −1.7, C₃₅ = 1.9, C₄₆ = −49.8 (atoms relaxed under strains of about 1%, x along a and y in the plane of a and b). By those the crystal would be mechanically unstable. These numbers may be far off, and don't count as results.", "The remaining notes are on the crystal's structure and ground state.", "The crystal lies 22 meV per atom above another structure of this formula, a measured one (COD 2108252) in space group Pca2_1.", "Without spin–orbit coupling, a wide gap in r²SCAN of an oxide of Bi is typically within about 10% of the measured edge of absorption."]}, "run_times": {"this_property": ["r²SCAN relaxation in a fixed cell for the elastic constants, 8 runs (18 atoms, 80 k-points): from 53 s (10 steps) to 3.5 min (18 steps) on 16 vCPUs, summing to 16 min."]}}